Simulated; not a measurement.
{"formula": "ScMo13P9", "space_group": "P-6m2", "property": "relaxed structure and formation energy", "method": {"name": "r²SCAN", "program": "dft", "known_error": "On compounds other than oxides and halides in our tests, it missed measured formation enthalpies by 0.06 eV per atom and volumes by 1.6% on average. Its competing phases and elements may have used any of our builds. Put on one zero, their energies agreed within 0.13 meV per atom in nine of ten, but about one magnetic run in fifty ended in another state."}, "notes": ["A learned potential took the relaxation's first steps, and DFT finished it. No distortion of lower symmetry was looked for, except any that an order of spins or orbitals brings, so the crystal may be unstable against one.", "The hull is built from a list of measured and predicted phases of these elements, in the same method. Most of those were relaxed by a learned potential and then loosely by DFT, which in a few left the potential's cell as it was.", "In our tests the cohesive energies of 22 transition metals missed by 0.4 eV per atom on average, and a compound carries its elements' errors in proportion.", "The states at the Fermi level are averaged over about 0.1 eV.", "A label such as Mo1 counts that element's sites, in the structure's order.", "Our list of phases has no other structure of this formula, so none was compared."], "values": {"formation_energy_eV_per_atom": -0.622, "energy_above_hull_meV_per_atom": 20, "cohesive_energy_eV_per_atom": 5.3, "band_gap_eV": 0.0, "states_at_fermi_level_per_eV_per_atom": 0.45, "unenhanced_sommerfeld_coefficient_mJ_per_K2_per_mol_of_atoms": 1.06, "density_g_per_cm3": 7.84, "volume_Å3_per_atom": 14.47, "magnetic_order": "none", "dimensions_of_bonding": 3, "is_polar": false, "nearest_neighbours_Å": {"Mo–P": 2.38, "Sc–P": 2.84}, "neighbours": {"Sc": "6 P at 2.84 Å, 6 Mo at 3.09 Å and 2 Sc at 3.28 Å [ScP₆ trigonal prism]", "Mo1": "6 P at 2.44 Å and 8 Mo (6 at 3.04 and 2 at 3.28 Å) [MoP₆ trigonal prism]", "Mo2": "5 P (4 at 2.46 and 1 at 2.69 Å) and 10 Mo at 2.94 to 3.28 Å", "Mo3": "4 P (2 at 2.38 and 2 at 2.48 Å), 8 Mo (4 at 2.92, 2 at 3.14 and 2 at 3.28 Å) and 2 Sc at 3.09 Å", "Mo4": "5 P (2 at 2.39, 2 at 2.56 and 1 at 2.68 Å) and 9 Mo at 2.92 to 3.28 Å", "P1": "8 Mo (2 at 2.38, 4 at 2.46 and 2 at 2.68 Å)", "P2": "6 Mo (2 at 2.48 and 4 at 2.56 Å) and 2 Sc at 2.84 Å", "P3": "7 Mo (4 at 2.39, 2 at 2.44 and 1 at 2.69 Å)"}, "lowest_mixture_of_other_formulas": [{"formula": "MoP", "space_group": "P-6m2", "share_of_atoms": 0.478, "formation_energy_eV_per_atom": -0.709, "structure_is_from": "the Materials Project"}, {"formula": "Mo3P", "space_group": "I-42m", "share_of_atoms": 0.435, "formation_energy_eV_per_atom": -0.357, "structure_is_from": "the Materials Project"}, {"formula": "ScP", "space_group": "Fm-3m", "share_of_atoms": 0.087, "formation_energy_eV_per_atom": -1.693, "structure_is_from": "the Materials Project"}], "energy_above_that_mixture_meV_per_atom": 20}, "structure": {"cell": {"a": 10.816, "c": 3.284}, "sites": [["Sc", "1a", 0, 0, 0], ["Mo", "1c", "1/3", "2/3", 0], ["Mo", "3k", 0.5738, 0.4262, 0.5], ["Mo", "3k", 0.8604, 0.1396, 0.5], ["Mo", "6l", 0.0544, 0.3842, 0], ["P", "3j", 0.7687, 0.2313, 0], ["P", "3k", 0.1236, 0.8764, 0.5], ["P", "3k", 0.43, 0.57, 0.5]], "relaxed_in": "r²SCAN", "before_relaxation": {"source": "a guess, made by putting other elements into another crystal's structure, and relaxing or resizing it with learned potentials", "space_group": "P-6m2", "cell": {"a": 10.802, "c": 3.287}, "sites": [["Sc", "1a", 0, 0, 0], ["Mo", "1c", "1/3", "2/3", 0], ["Mo", "3k", 0.5734, 0.4266, 0.5], ["Mo", "3k", 0.8593, 0.1407, 0.5], ["Mo", "6l", 0.0565, 0.3836, 0], ["P", "3j", 0.7679, 0.2321, 0], ["P", "3k", 0.122, 0.878, 0.5], ["P", "3k", 0.4303, 0.5697, 0.5]]}}, "notes_on_the_results": {"notes": ["Through its 6 P, Sc shares faces with 2 Sc, edges with 12 Mo, and corners with 12 Mo. Through its 4 to 6 P, each Mo shares faces with 0 to 2 Mo, edges with 0 to 2 Sc and 6 to 10 Mo, and corners with 0 to 2 Sc and 11 to 18 Mo (Mo–P–Mo 87 to 141°).", "The formation energy is relative to hcp Sc (ferromagnetic in r²SCAN, unlike the real metal; the moments lower that metal by about 40 meV per Sc atom), bcc Mo and black P (measured enthalpies usually start from red P or else from white P, which lies higher).", "The relaxed crystal is itself among the listed phases, one built by analogy with a form of UMo₁₃P₉.", "No lower state came from starting with parallel spins."]}, "run_times": {"relaxation_and_ground_state": ["The learned potential PET-MAD, first guess at the structure, which DFT may not use (23 atoms): 17 s on 4 vCPUs (AMD EPYC).", "r²SCAN single point, 2 runs (23 atoms): 39 s (176 k-points, light settings) and 79 s (63 k-points, spin-polarised) on 4 vCPUs (Intel Xeon).", "r²SCAN single point, 3 runs (23 atoms): from 12 s (375 k-points) to 27 s (176 k-points, spin-polarised, light settings) on 16 vCPUs, summing to 51 s.", "r²SCAN relaxation (23 atoms, 176 k-points, 5 steps): 16 s on 16 vCPUs (AMD EPYC).", "r²SCAN single point with band energies (23 atoms, 192 k-points, bands at 77 k-points): 17 s on 16 vCPUs (AMD EPYC).", "Together these used 31 vCPU-minutes."]}}